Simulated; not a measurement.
{"material": "A free film of polar orthorhombic (Pca2₁) ZrO2 with (111) faces, 6 layers of cations thick, in a 1×2 cell, at its crystal's own lattice, with 2 × (OH⁻ added on the polarisation's positive face and H⁺ added on its negative one) in the cell, doped with 1 × (2 Y for Zr and 1 O vacancy) in the cell", "series": ["A free film of ZrO2, 6 layers of cations thick, with 8 in each, at its crystal's own lattice, doped with 1 × (2 Y for Zr and 1 O vacancy) in the cell. What changes is the phase and its face.", "A free film of a compound in the phase polar orthorhombic (Pca2₁) with (111) faces, 6 layers of cations thick, in a 1×2 cell, at its crystal's own lattice, with 2 × (OH⁻ added on the polarisation's positive face and H⁺ added on its negative one) in the cell, doped with 1 × (2 Y for the host's cation and 1 O vacancy) in the cell. What changes is the compound.", "A free film of polar orthorhombic (Pca2₁) ZrO2 with (111) faces, 6 layers of cations thick, in a 1×2 cell, at its crystal's own lattice, with 2 × (OH⁻ added on the polarisation's positive face and H⁺ added on its negative one) in the cell, doped with 1 × (a dopant's neutral group) in the cell. What changes is the dopant."], "method": "Plane-wave PAW DFT in VASP 6.6.1, with static nuclei and a 600 eV cutoff, on a neutral periodic film of Zr46Y2O97H4 with 14 Å of vacuum and a dipole correction. It was cut from the crystal's r²SCAN+rVV10 structure (indexed on a cell of 5.273, 5.062 and 5.085 Å at 90.0°, 90.0° and 90.0°), with a face of 7.175 × 14.619 Å at 60.8°. Energies are on a 1×1 k-mesh that is shifted off Γ. Levels are on a 2×1 one with Γ, which can miss a band's edge, and so are HSE06's energies, as differences from r²SCAN+rVV10's. One-shot HSE06 is HSE06's energy and levels on r²SCAN+rVV10's orbitals, without self-consistency. There is no vibrational energy, substrate or electrode. The cell has 48 cation sites, 8 in each layer, so the dopants aren't dilute. At each depth the learned potential PET-MAD, with an electrostatic term of ours, searched their sites and surroundings, from the undoped film's r²SCAN+rVV10 structure. The dopants stay in the named layers of cations, or for an anion beside them, and anything that only balances their charge may lie about a layer further. The middle is only 2 layers under a face's, so it isn't the bulk. It is both central layers, which dopants may share, so the sign of the vacuum's step there can depend on which the search took. The faces' water and hydroxyls start as in the undoped film. Their protons may move, and their O may be replaced or taken, but they weren't otherwise searched again. A vacancy is the undoped film's site that ends empty, so one at an adsorbed water's or hydroxyl's place means that this has filled the vacancy in the lattice. r²SCAN+rVV10 relaxed the lowest few, with every atom free and steps from PET-MAD, and the other functionals' values are single points on the lowest that keeps the phase, or failing that the lowest. For the solution energy the undoped film takes up 2 cations of bixbyite Y2O3 and gives off 2 cations of monoclinic ZrO2. By our own mark, a doped film keeps its phase if the bonds of the half of its cations that lie furthest from the dopants are, as vectors, within 0.16 Å of the undoped film's on average.", "known_errors": ["r²SCAN+rVV10's segregation energies, against 4 estimated from annealed surfaces (Y in ZrO2 and Al2O3, Ca in MgO and Mg in Al2O3): 143% off on average (our mark is 50%), and 3 are too large in size; 4 of 4 have the right sign. This missed our marks. Their trends across dopants, and the solution energies, are unchecked.", "The crystals' ionisation energies in HSE06, one-shot or self-consistent, against 9 from photoemission on oxides and GaN: 7% off on average (our mark is 10%), and 3 are too large in size; the changes between them are 71% off (mark 50%), and 24 of 27 go the right way. This missed our marks.", "A search with twice the effort, from another seed, found a lower form, by over 0.05 eV a cell, in 3 of 35 of the dopants' depths that keep their phase. The largest gain was 1.05 eV a cell, or 70% of their mean solution energy.", "With hydrogen on the faces, the levels depend on which of several nearly tied arrangements is lowest. In 33 of our first 94 watered films with several forms, those within 0.1 eV of each other differed by over 0.5 eV in the vacuum's step, and by up to 1.9 eV, or 30% of an ionisation energy.", "In PBEsol, Quantum ESPRESSO's energies for each area differ from VASP's by 1.1% on average, in 82 of our bare films.", "On average over the 319 of our bare ZrO2 films that had both, one-shot HSE06 differs from self-consistent HSE06 by 0.2% in the energy for each area, +0.05 eV (+0.6%) in the ionisation energy and +0.12 eV (+2.4%) in the gap.", "A dopant's own empty level may be further off. One-shot gaps are wider than self-consistent ones by 10% in TiO2, 32% in CeO2, and within 5% of them in our other compounds that had both.", "A doped film often has several nearly tied forms, and which is lowest can change the vacuum's step by 1 eV, or as much as its whole size."], "doubts": ["Some of these results are doubtful; see the notes after them."], "thickness_at_the_crystal's_density_nm": 1.78, "the_polarisation's_positive_face": "bottom", "segregation_energy_eV_per_Y": {"about": "The film's energy with the dopants there, over that with them in its middle.", "in the top layer": {"r²SCAN+rVV10": -1.133, "r²SCAN": -1.111, "PBEsol": -1.006, "LDA": -0.975, "one-shot HSE06": -1.108, "methods_agree_on_the_sign": "yes"}, "in the bottom layer": {"r²SCAN+rVV10": -1.457, "r²SCAN": -1.453, "PBEsol": -1.389, "LDA": -1.418, "one-shot HSE06": -1.548, "methods_agree_on_the_sign": "yes"}}, "about_the_edges": "Against the vacuum beside each face. The film's own edges are its last filled and first empty levels, wherever in the film they lie.", "the_undoped_film's_own_edges_eV": {"r²SCAN+rVV10": {"top": {"ionisation_energy": 6.23, "electron_affinity": 2.04}, "bottom": {"ionisation_energy": 6.5, "electron_affinity": 2.3}, "gap": 4.2}, "one-shot HSE06": {"top": {"ionisation_energy": 6.98, "electron_affinity": 1.58}, "bottom": {"ionisation_energy": 7.24, "electron_affinity": 1.84}, "gap": 5.4}}, "about_the_sites": "Coordinations are Hoppe's effective ones, with their weighted bond lengths, and charges are Bader's. A vacancy's place is the undoped film's O site that is left over when the others are paired with the doped film's anions. Those often move so that two or more sites share the vacancy, and another of them, a few Å away, could then as well have been given.", "with_the_dopants": {"in the top layer": {"search": "PET-MAD relaxed 1258 starts, of which 0 left the phase, and r²SCAN+rVV10 relaxed 3. Of PET-MAD's starts, 8 came from the forms that like dopants or hosts take. The others ended +0.08 and +0.14 eV from this one.", "r²SCAN+rVV10_change_in_the_bonds_far_from_them_A": 0.0, "that_change_in_each_layer_from_the_top_A": [0.41, 0.1, 0.02, 0.01, 0.0, 0.0], "solution_energy_eV_per_Y": {"r²SCAN+rVV10": -0.617, "r²SCAN": -0.596, "PBEsol": -0.565, "LDA": -0.589, "one-shot HSE06": -0.621, "methods_agree_on_the_sign": "yes"}, "change_from_the_undoped_film_in_the_top's_vacuum_over_the_bottom's_eV": {"r²SCAN+rVV10": -0.4, "r²SCAN": -0.41, "PBEsol": -0.39, "LDA": -0.4}, "the_film's_own_edges_eV": {"r²SCAN+rVV10": {"top": {"ionisation_energy": 5.83, "electron_affinity": 1.64}, "bottom": {"ionisation_energy": 6.5, "electron_affinity": 2.3}, "gap": 4.19}, "one-shot HSE06": {"top": {"ionisation_energy": 6.58, "electron_affinity": 1.18}, "bottom": {"ionisation_energy": 7.25, "electron_affinity": 1.85}, "gap": 5.4}}, "r²SCAN+rVV10_sites": [{"what": "Y", "depth_under_the_top_layer_A": -0.14, "coordination": 5.9, "bond_A": 2.302, "bader_charge_e": 2.26}, {"what": "Y", "depth_under_the_top_layer_A": -0.22, "distances_to_those_before_A": [3.6], "coordination": 6.5, "bond_A": 2.332, "bader_charge_e": 2.28}, {"what": "O vacancy", "depth_under_the_top_layer_A": -1.3, "distances_to_those_before_A": [4.76, 3.42]}]}, "in the middle": {"search": "PET-MAD relaxed 911 starts, of which 0 left the phase, and r²SCAN+rVV10 relaxed 5. Of PET-MAD's starts, 4 came from the forms that like dopants or hosts take. The others ended +0.15, +0.22, +0.44 and +0.49 eV from this one.", "r²SCAN+rVV10_change_in_the_bonds_far_from_them_A": 0.04, "that_change_in_each_layer_from_the_top_A": [0.01, 0.02, 0.08, 0.25, 0.18, 0.18], "solution_energy_eV_per_Y": {"r²SCAN+rVV10": 0.516, "r²SCAN": 0.515, "PBEsol": 0.441, "LDA": 0.385, "one-shot HSE06": 0.487, "methods_agree_on_the_sign": "yes"}, "change_from_the_undoped_film_in_the_top's_vacuum_over_the_bottom's_eV": {"r²SCAN+rVV10": 0.35, "r²SCAN": 0.35, "PBEsol": 0.33, "LDA": 0.33}, "the_film's_own_edges_eV": {"r²SCAN+rVV10": {"top": {"ionisation_energy": 6.24, "electron_affinity": 2.16}, "bottom": {"ionisation_energy": 6.15, "electron_affinity": 2.07}, "gap": 4.08}, "one-shot HSE06": {"top": {"ionisation_energy": 6.98, "electron_affinity": 1.72}, "bottom": {"ionisation_energy": 6.89, "electron_affinity": 1.63}, "gap": 5.27}}, "r²SCAN+rVV10_sites": [{"what": "Y", "depth_under_the_top_layer_A": 9.03, "coordination": 6.9, "bond_A": 2.303, "bader_charge_e": 2.25}, {"what": "Y", "depth_under_the_top_layer_A": 8.89, "distances_to_those_before_A": [3.67], "coordination": 7.4, "bond_A": 2.349, "bader_charge_e": 2.26}, {"what": "O vacancy", "depth_under_the_top_layer_A": 10.9, "distances_to_those_before_A": [3.48, 4.11]}]}, "in the bottom layer": {"search": "PET-MAD relaxed 1585 starts, of which 0 left the phase, and r²SCAN+rVV10 relaxed 5. Of PET-MAD's starts, 3 came from the forms that like dopants or hosts take. The others ended +0.20, +0.25, +0.30 and +0.30 eV from this one.", "r²SCAN+rVV10_change_in_the_bonds_far_from_them_A": 0.0, "that_change_in_each_layer_from_the_top_A": [0.0, 0.0, 0.0, 0.02, 0.07, 0.33], "solution_energy_eV_per_Y": {"r²SCAN+rVV10": -0.94, "r²SCAN": -0.938, "PBEsol": -0.949, "LDA": -1.033, "one-shot HSE06": -1.061, "methods_agree_on_the_sign": "yes"}, "change_from_the_undoped_film_in_the_top's_vacuum_over_the_bottom's_eV": {"r²SCAN+rVV10": -0.02, "r²SCAN": -0.02, "PBEsol": -0.01, "LDA": -0.01}, "the_film's_own_edges_eV": {"r²SCAN+rVV10": {"top": {"ionisation_energy": 6.3, "electron_affinity": 2.02}, "bottom": {"ionisation_energy": 6.58, "electron_affinity": 2.29}, "gap": 4.29}, "one-shot HSE06": {"top": {"ionisation_energy": 7.05, "electron_affinity": 1.54}, "bottom": {"ionisation_energy": 7.33, "electron_affinity": 1.82}, "gap": 5.51}}, "r²SCAN+rVV10_sites": [{"what": "Y", "depth_under_the_top_layer_A": 14.91, "coordination": 6.0, "bond_A": 2.319, "bader_charge_e": 2.27}, {"what": "Y", "depth_under_the_top_layer_A": 14.89, "distances_to_those_before_A": [7.28], "coordination": 5.9, "bond_A": 2.304, "bader_charge_e": 2.27}, {"what": "O vacancy", "depth_under_the_top_layer_A": 16.28, "distances_to_those_before_A": [3.68, 4.71]}]}}, "r²SCAN+rVV10_structure_with_the_dopants_in_the_bottom_layer": {"cell_A": [[7.175, 0.0, 0.0], [7.143, 12.756, 0.0], [0.0, 0.0, 33.4]], "fractional_positions": {"H": "0.6260 0.8111 0.7909; 0.6260 0.3111 0.7909; 0.2487 0.9700 0.2393; 0.5437 0.8603 0.2091", "O": "0.5793 0.2883 0.7680; 0.5793 0.7883 0.7680; 0.0698 0.1404 0.7564; 0.0699 0.6404 0.7563; 0.6398 0.0895 0.7493; 0.6398 0.5895 0.7493; 0.1239 0.3270 0.7488; 0.1240 0.8270 0.7488; 0.4760 0.9773 0.7357; 0.4760 0.4773 0.7357; 0.0009 0.0012 0.7117; 0.0009 0.5012 0.7117; 0.4634 0.2520 0.7018; 0.4634 0.7520 0.7018; 0.8422 0.2934 0.7006; 0.8421 0.7934 0.7006; 0.2648 0.1347 0.6771; 0.2648 0.6347 0.6770; 0.7314 0.9820 0.6673; 0.7313 0.4821 0.6673; 0.3183 0.9316 0.6639; 0.3183 0.4316 0.6639; 0.8054 0.1553 0.6608; 0.8054 0.6553 0.6608; 0.1346 0.8276 0.6448; 0.1346 0.3276 0.6448; 0.6612 0.3394 0.6231; 0.6611 0.8394 0.6231; 0.1259 0.0910 0.6137; 0.1258 0.5910 0.6136; 0.5105 0.1338 0.6113; 0.5103 0.6339 0.6113; 0.9182 0.4767 0.5874; 0.9182 0.9766 0.5874; 0.3839 0.3286 0.5795; 0.3838 0.8286 0.5795; 0.9790 0.7730 0.5756; 0.9791 0.2730 0.5756; 0.4660 0.4979 0.5717; 0.4660 0.9978 0.5717; 0.7936 0.6694 0.5562; 0.7937 0.1693 0.5561; 0.3227 0.1808 0.5344; 0.3225 0.6809 0.5343; 0.7844 0.4309 0.5243; 0.7844 0.9307 0.5242; 0.1662 0.4777 0.5225; 0.1657 0.9776 0.5224; 0.5749 0.3176 0.4991; 0.5741 0.8177 0.4990; 0.0412 0.6725 0.4909; 0.0426 0.1715 0.4909; 0.6405 0.1136 0.4868; 0.6404 0.6140 0.4868; 0.1267 0.3397 0.4829; 0.1258 0.8398 0.4828; 0.4532 0.0112 0.4677; 0.4534 0.5114 0.4673; 0.9830 0.5236 0.4457; 0.9818 0.0231 0.4456; 0.4462 0.2715 0.4355; 0.4445 0.7722 0.4353; 0.8242 0.3196 0.4343; 0.8203 0.8206 0.4337; 0.2311 0.6596 0.4106; 0.2373 0.1577 0.4105; 0.7040 0.5124 0.4021; 0.7033 0.0114 0.4014; 0.3022 0.4556 0.3976; 0.3011 0.9564 0.3973; 0.7865 0.1816 0.3939; 0.7851 0.6825 0.3937; 0.1165 0.3535 0.3802; 0.1131 0.8539 0.3798; 0.6453 0.3646 0.3565; 0.6405 0.8651 0.3545; 0.1026 0.6145 0.3464; 0.1038 0.1149 0.3462; 0.4808 0.6621 0.3459; 0.4832 0.1604 0.3454; 0.9066 0.5008 0.3215; 0.9063 0.0018 0.3207; 0.9744 0.2941 0.3138; 0.9709 0.7951 0.3122; 0.3687 0.8465 0.3107; 0.3846 0.3418 0.3104; 0.4440 0.5216 0.3058; 0.4388 0.0236 0.3028; 0.7910 0.7001 0.2766; 0.7821 0.2107 0.2728; 0.2647 0.2136 0.2601; 0.2635 0.7078 0.2600; 0.7832 0.4366 0.2574; 0.7896 0.9375 0.2560; 0.1432 0.4988 0.2555; 0.1085 0.0140 0.2534; 0.4746 0.8715 0.2346", "Zr": "0.3106 0.1588 0.7341; 0.3106 0.6588 0.7341; 0.3169 0.3956 0.7273; 0.3169 0.8955 0.7273; 0.8051 0.1667 0.7269; 0.8051 0.6667 0.7269; 0.8042 0.9317 0.7255; 0.8042 0.4317 0.7255; 0.9955 0.9973 0.6436; 0.9956 0.4974 0.6436; 0.9798 0.2423 0.6424; 0.9797 0.7424 0.6424; 0.4760 0.2654 0.6389; 0.4759 0.7654 0.6388; 0.4624 0.0115 0.6352; 0.4623 0.5116 0.6351; 0.6555 0.3370 0.5554; 0.6554 0.8370 0.5553; 0.6445 0.0815 0.5521; 0.6441 0.5818 0.5521; 0.1331 0.1089 0.5499; 0.1329 0.6092 0.5499; 0.1235 0.3528 0.5469; 0.1233 0.8528 0.5468; 0.3159 0.1787 0.4669; 0.3150 0.6794 0.4667; 0.3048 0.4233 0.4634; 0.3036 0.9237 0.4632; 0.7948 0.4510 0.4613; 0.7939 0.9505 0.4610; 0.7824 0.1943 0.4581; 0.7816 0.6954 0.4578; 0.9753 0.5213 0.3780; 0.9741 0.0204 0.3773; 0.9703 0.2643 0.3768; 0.9633 0.7662 0.3750; 0.4529 0.2915 0.3719; 0.4512 0.7935 0.3715; 0.4420 0.5387 0.3695; 0.4455 0.0355 0.3677; 0.6579 0.3633 0.2929; 0.6457 0.8626 0.2871; 0.1155 0.1396 0.2850; 0.1184 0.6273 0.2841; 0.0974 0.8736 0.2799; 0.0992 0.3844 0.2795", "Y": "0.6116 0.6117 0.2828; 0.6206 0.1100 0.2821"}}, "notes_on_the_results": {"doubts": ["With the host's own atoms put back, the film with the dopants in the top layer relaxes in PET-MAD to 0.32 eV over the undoped film, so its values probably include a lasting rearrangement of the host or its protons.", "PET-MAD hasn't shown that the film with the dopants in the bottom layer returns to its phase with the host's own atoms put back, so its values may include a lasting rearrangement of the host."]}, "run_times": ["a crystal's r²SCAN+rVV10 relaxation in VASP, with steps from PET-MAD, 2 runs (12 atoms): 274 to 1,361 s each on 16 vCPUs (AMD EPYC).", "a search of the faces with the learned potential PET-MAD, 4 runs (72 to 150 atoms): 209 to 1,429 s each on 16 vCPUs (AMD EPYC, Intel Xeon).", "a film's r²SCAN+rVV10 relaxation in VASP, with steps from PET-MAD, 22 runs (149 to 150 atoms): 1,123 to 3,273 s each on 32 vCPUs (AMD EPYC, Intel Xeon).", "a search of the dopants' sites with the learned potential PET-MAD, 16 runs (149 atoms): 447 to 1,977 s each on 32 vCPUs (AMD EPYC, Intel Xeon).", "a search of the dopants' sites with the learned potential PET-MAD, 11 runs (149 atoms): 27 to 202 s each on 8 vCPUs (AMD EPYC, Intel Xeon).", "a film's single points in VASP, in r²SCAN+rVV10, r²SCAN, PBEsol and the LDA, with Bader's charges by critic2, 4 runs (149 to 150 atoms): 3,025 to 5,658 s each on 32 vCPUs (AMD EPYC, Intel Xeon).", "a film's one-shot HSE06 single point in VASP, after one in r²SCAN+rVV10, 4 runs (149 to 150 atoms): 3,584 to 6,622 s each on 32 vCPUs (AMD EPYC).", "a crystal's single points in VASP, in r²SCAN+rVV10, r²SCAN, PBEsol and the LDA, with Bader's charges by critic2 (24 atoms): 554 s on 8 vCPUs (AMD EPYC).", "a crystal's one-shot HSE06 single point in VASP, after one in r²SCAN+rVV10, 2 runs (24 to 40 atoms): 256 to 751 s each on 16 vCPUs (AMD EPYC, Intel Xeon).", "a crystal's r²SCAN+rVV10 relaxation in VASP, with steps from PET-MAD (40 atoms): 1,171 s on 32 vCPUs (AMD EPYC).", "a crystal's single points in VASP, in r²SCAN+rVV10, r²SCAN, PBEsol and the LDA, with Bader's charges by critic2 (40 atoms): 1,337 s on 32 vCPUs (AMD EPYC).", "a crystal's single points in VASP, in r²SCAN+rVV10, r²SCAN, PBEsol and the LDA, with Bader's charges by critic2 (12 atoms): 179 s on 16 vCPUs (AMD EPYC).", "a crystal's one-shot HSE06 single point in VASP, after one in r²SCAN+rVV10 (12 atoms): 197 s on 8 vCPUs (AMD EPYC)."]}